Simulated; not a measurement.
{"material": "amorphous Ge₁₅S₇₀Te₁₅", "nominal_atomic_percent": {"Ge": 15.0, "S": 70.0, "Te": 15.0}, "how_its_cells_were_made": "A learned potential (a NEP) cooled 6 melts of about 100 atoms (starting temperature 1200 K) at 0.7 K/ps, under 0.3 GPa, and another, PET-MAD, annealed them. VASP, in r²SCAN+rVV10 without spin, then relaxed each glass's atoms and volume at 0 K. The melts were cooled under a load, which was chosen to bring six trial glasses near their measured densities. So fast a quench leaves more disorder than a real glass has, and the composition may really crystallise or unmix.", "cell": "Number 1 of 6. One cell's values scatter about the glass's.", "atoms_in_the_cell": {"Ge": 15, "S": 70, "Te": 15}, "structure": {"method": "A learned potential's quench, last relaxed in r²SCAN+rVV10 by our DFT code.", "cubic_cell_side_angstrom": 14.076, "positions_angstrom": {"Ge": [[3.97, 1.86, 2.06], [10.12, 6.68, 10.3], [12.88, 0.66, 11.01], [9.39, 4.56, 13.29], [7.92, 5.83, 2.13], [7.8, 3.11, 7.53], [2.99, 2.99, 5.17], [5.87, 4.1, 0.01], [1.67, 6.79, 1.16], [3.28, 5.96, 12.82], [9.75, 4.45, 4.91], [5.6, 1.95, 5.04], [9.53, 11.23, 0.99], [9.95, 8.53, 3.23], [10.53, 13.78, 13.18]], "S": [[1.12, 0.58, 0.96], [5.17, 13.35, 13.22], [9.92, 10.08, 4.75], [7.9, 7.59, 3.48], [9.1, 4.83, 11.1], [2.27, 10.11, 2.27], [2.04, 1.17, 11.21], [1.79, 6.58, 3.35], [11.55, 6.94, 3.33], [5.75, 5.38, 1.82], [0.86, 12.11, 4.57], [10.43, 12.92, 2.16], [10.54, 9.29, 1.22], [13.74, 7.71, 0.77], [11.27, 8.05, 11.65], [0.75, 11.08, 1.31], [6.88, 13.73, 12.33], [2.0, 11.01, 9.37], [13.8, 1.18, 2.35], [9.79, 0.68, 11.32], [1.86, 5.56, 6.91], [1.04, 12.48, 6.54], [11.16, 2.8, 7.28], [7.82, 3.03, 13.79], [10.13, 11.0, 8.13], [5.33, 5.24, 12.25], [9.58, 0.36, 1.02], [1.35, 3.56, 6.56], [6.03, 9.75, 12.78], [12.99, 9.31, 8.36], [6.18, 10.49, 5.71], [12.6, 2.71, 10.31], [4.96, 4.04, 5.46], [4.37, 2.44, 14.02], [7.32, 11.16, 1.5], [11.37, 3.55, 13.56], [11.84, 13.18, 5.25], [2.19, 2.81, 10.04], [5.15, 11.45, 7.3], [0.26, 6.69, 6.36], [7.61, 13.06, 9.16], [12.75, 0.05, 13.16], [2.81, 14.03, 1.95], [11.54, 5.89, 8.73], [3.47, 7.73, 0.17], [6.1, 3.62, 8.82], [5.99, 1.49, 2.9], [8.47, 7.91, 9.48], [4.3, 7.64, 5.49], [2.6, 3.36, 3.0], [13.53, 3.26, 2.08], [2.26, 6.32, 10.95], [5.9, 0.09, 8.94], [8.4, 5.03, 6.6], [13.16, 7.28, 11.56], [10.76, 2.47, 5.3], [11.12, 6.2, 5.18], [4.77, 9.62, 4.64], [8.7, 3.94, 3.03], [3.7, 0.92, 5.64], [11.1, 13.68, 10.11], [9.03, 6.45, 0.3], [2.0, 4.81, 0.18], [9.59, 2.15, 8.48], [11.6, 3.5, 1.63], [3.87, 12.52, 11.87], [6.73, 9.4, 0.6], [10.03, 11.61, 12.94], [7.5, 1.45, 6.01], [0.75, 13.9, 10.23]], "Te": [[13.7, 6.97, 9.05], [6.13, 10.67, 9.33], [2.38, 9.04, 8.08], [6.25, 1.84, 10.57], [0.12, 9.63, 13.5], [0.44, 4.28, 10.93], [3.65, 10.35, 13.03], [9.37, 8.83, 7.31], [12.67, 10.96, 4.62], [13.2, 13.94, 7.09], [8.97, 12.78, 7.06], [4.65, 8.19, 9.47], [5.88, 7.15, 7.11], [13.72, 10.75, 10.06], [1.23, 8.85, 4.12]]}}, "density": {"method": "The volume that VASP's r²SCAN+rVV10 gave after the learned potential's quench.", "known_error": "It was about 4% under the measured density in 32 chalcogenide glasses and films.", "g_per_cm3": 3.12}, "thermal_conductivity": {"method": "Calculated by the harmonic theory of Allen and Feldman, in r²SCAN+rVV10 without spin, by our plane-wave PAW DFT code. That relaxed the cell's atoms again at its volume, to 0.003 eV/Å, and found its force constants by perturbation theory, at 300 eV and Γ. They were interpolated to 4×4×4 wavevectors. The long-ranged forces of the Born charges are left out in this cell, where the filled and empty levels at that k-point, which may be a defect's, lie within 0.5 eV, and the levels there are smeared by 0.05 eV. A mode's diffusivity sums its couplings to the others by the heat flux, and we gave that sum's delta function a Gaussian's standard deviation of 0.54 meV, which is four spacings of the lower half of the modes. The modes have Bose–Einstein statistics, and the structure is frozen at every temperature. Anharmonicity, the long free paths of sound waves, any electrons' heat and a film's interfaces are left out.", "known_error": "It usually reads low, and it failed its check on changes. For about 35 chalcogenide glasses and films at room temperature, it gave a median of about 0.75 of the measured value, and 0.6 to 1.15 for eight in ten. Most bulk selenides read about 0.7, as did Ge₂Sb₂Te₅, the best-measured film, while one laboratory's films and two Te-rich glasses mostly read high. It followed the changes among bulk Ge–Ga–Se glasses, but among like tellurides it did worse than assuming none. Other temperatures are unchecked, and many such glasses soften or crystallise below 600 K.", "cautions": ["Some of these results are doubtful; see the notes after them."], "at_300_k_w_per_m_k": 0.165, "along_x_y_and_z_at_300_k_w_per_m_k": [0.169, 0.155, 0.17], "by_temperature_w_per_m_k": {"100 K": 0.143, "150 K": 0.154, "200 K": 0.16, "250 K": 0.163, "300 K": 0.165, "400 K": 0.167, "500 K": 0.167, "600 K": 0.168}, "notes_on_the_results": {"cautions": ["In this cell, some interpolated modes away from Γ are imaginary, and are left out."]}}, "run_times": ["r²SCAN+rVV10 relaxation, perturbation theory and Allen–Feldman sums in our DFT code (100 atoms): 633 s on 16 vCPUs (AMD EPYC)."]}